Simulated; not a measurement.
{"property": "XPS core-level shifts at a defect", "host": "monoclinic HfO₂", "formula": "HfO2", "space_group": "P2_1/c", "defect": "N on a site of O next to an interstitial H", "symbol": "N_O–H_i(+2)", "charge": 2, "series": ["Core-level shifts of N in monoclinic HfO₂", "Core-level shifts of the host's atoms around a guest on a site of O next to an interstitial H in monoclinic HfO₂"], "method": "Every value is calculated by DFT, and not measured, in the plane-wave PAW program VASP 6.6.1. The cell has 144 sites, on a lattice from r²SCAN in our DFT code, with one mean-value k-point, a cutoff of 410 eV and the PAW files H, Hf_sv_GW, N and O. The start is the lowest state of this charge in an earlier search of many sites, shapes and spins, in r²SCAN and HSE06. Its relaxation is in the meta-GGA r²SCAN, as a closed shell. That state's bonds, charges and core levels are used to choose at most three atoms, within 5.5 Å of the defect. On that structure, r²SCAN, the screened hybrid HSE06 and the GGA PBEsol give each one's binding energy as the difference of two total energies (ΔSCF), without and with a whole core hole. Its electron leaves the cell, the valence electrons relax, and the atoms and the other core electrons are held. The hole has no spin, and there is no spin–orbit coupling. Such an energy holds a constant of the PAW file, so only its shift is given, from a reference in the same supercell. Our own code aligns each cell with the perfect one by its far atoms' core levels, and takes out the potential of a charged defect's images, as Kumagai and Oba's point charges (Phys. Rev. B 89, 195205) in the crystal's calculated static permittivity. Bader charges are from critic2, with the smooth valence density summed in the whole density's basins, so they can differ from all-electron ones. The warm-ups start from neutral atoms' density, which in a charged cell draws a harmless warning from VASP's mixer (BRMIX).", "definitions": "A positive shift is to a higher binding energy. It's that between two peaks of one sample, with one Fermi level, in the limit of few defects. A defect that moves the Fermi level also moves all the peaks together, which isn't counted. A charged defect's own potential is counted, with no screening by free carriers or by a nearby defect of the other sign. The initial-state part is from the Kohn–Sham core level in the ground state, and the screening part is the rest, which is negative where the electrons screen the hole better than at the reference. The final state is the one that an SCF with a closed shell reached, and there are no satellites, widths or intensities. Few atoms lie beside a dilute defect, so a shift doesn't show that its peak could be seen. A small v is a vacancy.", "lab_check": "This method missed its lab check, whose mark was a mean miss of 25%. On 36 shifts of a host's atom with one or two known bonds changed, r²SCAN's mean miss was 0.63 eV, or 56% of the measured shifts' mean size (59% in HSE06 and 52% in PBEsol). Of the 34 that were measured at 0.3 eV or more, it gave 33 the right sign and 1 almost no shift, but it gave the smaller shift of Si–H in silicon the wrong sign. All are lines of O, C, Si, Ge or As, so no metal's line was checked, and none was measured at a lone defect in a bulk crystal. They are of the same bond at a surface, at an interface or in a film, where its strain, screening and charge differ. Our shift was too large in 13 of the 14 where our defect was charged (mostly O–H), and too small in 15 of the 22 where it was neutral. On 6 shifts between two forms of a guest, mostly in heavily doped or implanted samples, r²SCAN's mean miss was 2.55 eV (89%), with every sign right. Most of that miss is from two shifts in SiO₂ between forms of opposite charge, which it made about 2.5 times too large.", "known_error": "In our tests in r²SCAN, a cell about twice as large moved 35 shifts at 16 charged defects by a mean 0.02 eV (1.5% of their mean size) and at most 0.08, and 12 shifts at 6 neutral ones by a mean 0.04 eV (6%) and at most 0.15, at a deep defect in silicon. A cutoff of 600 eV with harder PAW files for the light elements moved 20 shifts by a mean 0.01 eV (0.7%). Like atoms' core levels in the perfect cells differ by up to 0.04 eV, and mostly by under 0.01, so a shift of under 0.1 eV means little. Searching 61 defects again, with three times the random moves, found a lower state at 7 of their 183 stable charges (4%).", "notes": ["H has no core level.", "In our tests on a few gas molecules, this PAW file for Hf, with its frozen core, made Hf 4f shifts from the HfO₂ molecule's line about 0.3 eV (19%) larger than all-electron ΔSCF's in PySCF."], "lines": [{"line": "N 1s", "atom": "N2", "which": "the defect's own N", "neighbours_in_r²SCAN": "1 H at 1.02 Å, 1 O at 1.49 Å and 2 Hf at 2.17 to 2.27 Å", "Bader_charge_in_r²SCAN_e": -0.85, "against": "the line of N_O(-1) in the same crystal", "shift_eV": {"r²SCAN": 4.77, "HSE06": 4.82, "PBEsol": 4.45}, "agreement_between_methods": "The three methods agree on the sign. They span 0.37 eV, or 8% of their mean size.", "parts_in_r²SCAN_eV": {"initial_state": 4.01, "screening": 0.76}, "alignment_and_images_included_in_r²SCAN_eV": 0.56, "reference_sites_in_r²SCAN": [{"neighbours": "4 Hf at 2.10 to 2.17 Å and 4 O at 2.57 to 2.70 Å", "Bader_charge_e": -1.7}]}, {"line": "Hf 4f", "atom": "Hf7", "which": "the Hf whose bonds the defect changes most, or one of several such, which is on or near a site of its own, 2.3 Å from the nearest part of the defect", "neighbours_in_r²SCAN": "6 O at 2.08 to 2.21 Å and 1 N at 2.27 Å", "Bader_charge_in_r²SCAN_e": 2.62, "against": "the line of Hf in the perfect crystal", "shift_eV": {"r²SCAN": 0.39, "HSE06": 0.4, "PBEsol": 0.37}, "agreement_between_methods": "The three methods agree on the sign. They span 0.03 eV, or 8% of their mean size.", "parts_in_r²SCAN_eV": {"initial_state": 0.42, "screening": -0.03}, "alignment_and_images_included_in_r²SCAN_eV": 0.38, "reference_sites_in_r²SCAN": [{"neighbours": "7 O at 2.04 to 2.25 Å", "Bader_charge_e": 2.65}]}, {"line": "O 1s", "atom": "O3", "which": "the O whose bonds the defect changes most, or one of several such, which is on or near a site of its own, 1.5 Å from the nearest part of the defect", "neighbours_in_r²SCAN": "1 N at 1.49 Å and 3 Hf at 2.21 to 2.26 Å", "Bader_charge_in_r²SCAN_e": -0.91, "against": "the line of O on the same kind of site in the perfect crystal", "shift_eV": {"r²SCAN": 2.92, "HSE06": 2.99, "PBEsol": 2.85}, "shift_from_the_mean_line_of_all_its_sites_eV": {"r²SCAN": 2.68, "HSE06": 2.74, "PBEsol": 2.61}, "agreement_between_methods": "The three methods agree on the sign. They span 0.14 eV, or 5% of their mean size.", "parts_in_r²SCAN_eV": {"initial_state": 2.81, "screening": 0.11}, "alignment_and_images_included_in_r²SCAN_eV": 0.38, "reference_sites_in_r²SCAN": [{"share": 0.5, "neighbours": "4 Hf at 2.14 to 2.25 Å", "Bader_charge_e": -1.35, "shift_from_the_mean_eV": 0.24}, {"is_this_atom's": true, "share": 0.5, "neighbours": "3 Hf at 2.04 to 2.14 Å", "Bader_charge_e": -1.29, "shift_from_the_mean_eV": -0.24}]}], "structure_in_r²SCAN": {"shape": "One H lies between the sites, with 1 N at 1.02 Å and 3 O at 1.99 to 2.18 Å. One N lies 0.94 Å from a 3-fold site of O, with 1 H at 1.02 Å, 1 O at 1.49 Å and 2 Hf at 2.17 to 2.27 Å. Those two atoms are 1.02 Å apart. The site of O that holds N is of kind 2 of 2, which has 3 Hf at 2.04 to 2.14 Å in the perfect crystal.", "largest_force_eV_per_Å": 0.02, "triplet_above_the_closed_shell_at_this_structure_and_k_point_eV": 3.96, "nearest_and_most_shifted_atoms": {"columns": "atom, x, y and z (Å from the defect's middle), Bader charge (e), and initial-state shift (eV; Hf 4f, N 1s and O 1s) from its own site in the perfect crystal, or for one of the defect's own atoms from its reference", "rows": ["H1 -0.280 0.425 0.046 +0.42 –", "N2 0.280 -0.425 -0.046 -0.85 +4.01", "O3 0.165 -1.044 1.306 -0.91 +2.81", "O4 0.957 2.137 -0.015 -1.30 +0.28", "Hf5 -0.937 -2.201 -0.291 +2.59 +0.41", "O6 -1.890 1.616 0.918 -1.36 +0.47", "Hf7 2.222 0.601 -0.631 +2.62 +0.42", "O8 -1.414 1.648 -1.672 -1.35 +0.46", "Hf9 -1.321 0.197 2.396 +2.65 +0.59", "O10 -2.356 -0.935 0.753 -1.36 +0.46", "O11 2.804 -0.914 0.709 -1.33 +0.41", "O12 0.887 -3.082 -0.013 -1.30 +0.50", "O13 0.423 1.270 2.637 -1.29 +0.32", "O14 -1.786 -1.000 -1.887 -1.36 +0.73", "Hf15 -0.802 3.188 -0.281 +2.65 +0.32", "Hf16 -3.032 0.564 -0.696 +2.65 +0.48", "O17 1.292 1.119 -2.473 -1.30 +0.55", "Hf18 1.739 -2.484 1.878 +2.65 +0.56", "O19 -1.897 -3.572 0.949 -1.34 +0.61", "O20 3.213 -3.582 0.917 -1.33 +0.53", "O21 -1.053 1.614 -4.324 -1.33 +0.60"]}, "references": {"N_O(-1)": "One N lies on a 4-fold site of O, with 4 Hf at 2.10 to 2.17 Å and 4 O at 2.57 to 2.70 Å. The site of O that holds N is of kind 1 of 2, which has 4 Hf at 2.14 to 2.25 Å in the perfect crystal."}, "primitive_cell_Å": ["5.1136 0.0000 -0.0068", "0.0000 5.1816 0.0000", "-0.8647 0.0000 5.2237"], "supercell_matrix": [[-1, 2, -1], [1, 2, 1], [2, -1, -1]], "nearest_image_Å": 12.4}, "run_times": ["r²SCAN relaxation in VASP, with core levels and a triplet's single point, 2 runs (144 to 145 atoms): 472 to 625 s each on 16 vCPUs (AMD EPYC, Intel Xeon).", "r²SCAN relaxation of the perfect cell in VASP, with core levels and Bader charges (144 atoms): 341 s on 16 vCPUs (AMD EPYC).", "r²SCAN single point in VASP, and its Bader charges in critic2, 3 runs (144 to 145 atoms): 263 to 274 s each on 16 vCPUs (AMD EPYC, Intel Xeon).", "r²SCAN single points without a core hole and with each, in VASP, from a semilocal warm-up, 4 runs (144 to 145 atoms): 404 to 891 s each on 16 vCPUs (AMD EPYC, Intel Xeon).", "HSE06 single point without a core hole, in VASP, from a semilocal warm-up, 3 runs (144 to 145 atoms): 1,066 to 1,274 s each on 16 vCPUs (AMD EPYC, Intel Xeon).", "HSE06 single point with a core hole, in VASP, from a semilocal warm-up, 7 runs (144 to 145 atoms): 1,254 to 2,022 s each on 16 vCPUs (AMD EPYC, Intel Xeon).", "PBEsol single points without a core hole and with each, in VASP, from a semilocal warm-up, 4 runs (144 to 145 atoms): 370 to 577 s each on 16 vCPUs (AMD EPYC, Intel Xeon).", "PBEsol single point without a core hole, in VASP, from a semilocal warm-up (144 atoms): 222 s on 16 vCPUs (AMD EPYC)."]}